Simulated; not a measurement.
{"formula": "AuSCl", "space_group": "P-1", "property": "spin–orbit splittings at the band edges", "method": {"name": "r²SCAN with spin–orbit coupling", "program": "dft", "known_error": "In our tests on 11 semiconductors with no atom heavier than tellurium, r²SCAN's split-off energies were typically 5% under the measured ones (in Carrier and Wei, arXiv:cond-mat/0403409), while its gaps are usually too narrow, and its spin splittings have had only one test against measurement (Sakano et al., arXiv:1205.3005)."}, "notes": ["The bands, and so the gap, were made self-consistent with spin–orbit coupling, with no atom moved.", "The crystal has an inversion, which with time reversal keeps every level twofold, so no band's spins are split.", "Coordinates of k are in the reciprocal axes of the conventional cell."], "caution": "The crystal's structure or ground state is in some doubt; see the notes after the results.", "values": {"r²SCAN_gap_without_the_coupling_eV": 0.47, "r²SCAN_gap_with_the_coupling_eV": 0.48, "valence_top_at": "zone-boundary point k = (0, 0, 0.5)", "conduction_bottom_at": "zone-boundary point k = (0, 0.5, 0)", "valence_spin_splitting_meV": 0, "valence_spin_splitting_coefficient_α_eV_Å": 0, "conduction_spin_splitting_meV": 0, "conduction_spin_splitting_coefficient_α_eV_Å": 0}, "structure": {"cell": {"a": 5.425, "b": 5.715, "c": 5.234, "alpha": 116.7, "beta": 87.05, "gamma": 102.76}, "sites": [["Au", "1a", 0, 0, 0], ["Au", "1e", 0.5, 0.5, 0], ["S", "2i", 0.0953, 0.4717, 0.1507], ["Cl", "2i", 0.3043, 0.1141, 0.355]], "relaxed_in": "r²SCAN+rVV10", "starting_structure": "a calculated one from the Alexandria database"}, "ground_state": {"method": "r²SCAN+rVV10", "program": "dft", "energy_above_hull_meV_per_atom": 16, "magnetic_order": "none"}, "notes_on_the_results": {"notes": ["Without the coupling, neither edge is a threefold level that lies clear of the other bands, so no split-off energy is given.", "The remaining notes are on the crystal's structure and ground state.", "The crystal lies 16 meV per atom above another structure of this formula, one built by analogy with a form of AuOCl, in space group R-3.", "In r²SCAN+rVV10, a gap as narrow as this crystal's is often half the real one, or less."]}, "run_times": {"this_property": ["r²SCAN single point, 2 runs (6 atoms): 4 s (72 k-points) and 20 s (7×7×7 k-mesh) on 4 vCPUs (AMD EPYC).", "r²SCAN single point with band energies (6 atoms, 180 k-points, bands at 456 k-points): 10 s on 16 vCPUs (AMD EPYC).", "r²SCAN single point with band energies (6 atoms, 180 k-points, bands at 29 k-points): 8 s on 4 vCPUs (AMD EPYC).", "r²SCAN+SOC single point with band energies (6 atoms, 120 k-points, with a search for the band edges over many further k-points): 11 s on 16 vCPUs (Intel Xeon).", "Together these used 7.7 vCPU-minutes."]}}